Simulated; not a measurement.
{"material": "amorphous Ge₂₆Si₂₃Te₅₁", "nominal_atomic_percent": {"Ge": 26.0, "Si": 23.0, "Te": 51.0}, "how_its_cells_were_made": "A learned potential (a NEP) cooled 6 melts of about 100 atoms (starting temperature 1200 K) at 0.7 K/ps, under 0.3 GPa, and another, PET-MAD, annealed them. VASP, in r²SCAN+rVV10 without spin, then relaxed each glass's atoms and volume at 0 K. The melts were cooled under a load, which was chosen to bring six trial glasses near their measured densities. So fast a quench leaves more disorder than a real glass has, and the composition may really crystallise or unmix.", "cell": "Number 1 of 6. One cell's values scatter about the glass's.", "atoms_in_the_cell": {"Ge": 26, "Si": 23, "Te": 51}, "structure": {"method": "A learned potential's quench, last relaxed in r²SCAN+rVV10 by our DFT code.", "cubic_cell_side_angstrom": 14.643, "positions_angstrom": {"Ge": [[8.59, 12.28, 4.62], [10.0, 12.46, 11.91], [5.15, 13.95, 2.83], [9.1, 9.19, 8.77], [6.66, 8.5, 14.15], [3.67, 13.91, 10.29], [14.34, 9.46, 10.2], [6.02, 5.46, 11.64], [12.39, 12.39, 12.65], [1.1, 10.34, 3.28], [14.22, 8.39, 2.33], [13.77, 0.89, 10.87], [5.21, 10.88, 9.28], [10.57, 6.47, 6.35], [8.57, 7.96, 5.53], [9.51, 0.2, 11.51], [1.1, 5.28, 10.53], [3.06, 0.98, 12.08], [6.55, 1.01, 0.7], [6.76, 11.51, 11.29], [2.61, 10.98, 5.29], [8.63, 2.99, 0.63], [2.95, 14.46, 14.36], [10.4, 8.22, 12.92], [0.75, 11.12, 14.3], [4.84, 9.75, 4.8]], "Si": [[13.87, 13.59, 9.46], [1.45, 11.38, 7.43], [11.76, 6.67, 10.18], [11.29, 3.38, 3.33], [10.56, 0.74, 9.39], [1.13, 2.12, 11.24], [6.53, 2.21, 13.12], [5.23, 14.05, 6.34], [3.31, 8.0, 12.76], [5.74, 13.65, 11.56], [8.7, 5.49, 2.86], [12.74, 0.2, 2.22], [7.2, 0.81, 11.37], [12.39, 12.51, 2.12], [6.24, 8.21, 6.14], [12.82, 0.12, 12.96], [14.05, 11.8, 10.97], [13.53, 3.29, 4.06], [13.01, 11.35, 0.12], [6.92, 1.91, 9.29], [14.44, 6.2, 5.19], [3.39, 6.41, 4.66], [0.45, 4.92, 3.36]], "Te": [[6.26, 11.86, 7.02], [4.01, 1.59, 1.51], [6.29, 8.44, 8.67], [8.84, 11.88, 9.57], [0.36, 4.06, 12.7], [14.2, 0.86, 4.17], [2.74, 4.08, 3.97], [12.23, 9.01, 0.58], [10.75, 1.44, 13.4], [13.91, 10.16, 7.52], [6.61, 0.68, 4.69], [1.73, 7.42, 6.31], [11.58, 9.22, 10.56], [11.71, 5.86, 12.52], [4.64, 6.57, 14.35], [9.51, 4.27, 5.03], [14.22, 0.96, 0.28], [2.7, 10.05, 9.17], [3.33, 6.74, 10.53], [5.49, 13.44, 14.1], [5.54, 5.82, 5.81], [13.54, 11.64, 4.18], [8.23, 4.08, 12.75], [1.42, 12.63, 12.29], [4.71, 10.09, 13.01], [8.45, 7.96, 2.92], [3.17, 13.62, 4.84], [11.7, 13.43, 8.2], [2.3, 11.94, 1.54], [7.87, 7.76, 11.77], [8.36, 11.31, 13.53], [1.84, 3.26, 9.09], [9.79, 5.79, 8.87], [10.4, 1.08, 2.83], [6.68, 4.3, 2.05], [13.5, 4.18, 6.45], [12.17, 2.62, 9.76], [4.66, 0.99, 8.3], [4.3, 3.28, 12.6], [6.54, 11.06, 3.25], [1.09, 13.88, 7.77], [9.88, 12.14, 2.11], [12.62, 7.69, 4.33], [13.95, 6.41, 8.97], [9.82, 10.15, 6.18], [0.57, 6.2, 1.23], [6.44, 4.32, 9.09], [3.84, 8.18, 2.9], [10.75, 4.91, 1.35], [8.77, 1.24, 7.69], [0.88, 8.64, 13.25]]}}, "density": {"method": "The volume that VASP's r²SCAN+rVV10 gave after the learned potential's quench.", "known_error": "It was about 4% under the measured density in 32 chalcogenide glasses and films.", "g_per_cm3": 4.78}, "thermal_conductivity": {"method": "Calculated by the harmonic theory of Allen and Feldman, in r²SCAN+rVV10 without spin, by our plane-wave PAW DFT code. That relaxed the cell's atoms again at its volume, to 0.003 eV/Å, and found its force constants by perturbation theory, at 300 eV and Γ. They were interpolated to 4×4×4 wavevectors. The long-ranged forces of the Born charges are left out in this cell, where the filled and empty levels at that k-point, which may be a defect's, lie within 0.5 eV, and the levels there are smeared by 0.05 eV. A mode's diffusivity sums its couplings to the others by the heat flux, and we gave that sum's delta function a Gaussian's standard deviation of 0.37 meV, which is four spacings of the lower half of the modes. The modes have Bose–Einstein statistics, and the structure is frozen at every temperature. Anharmonicity, the long free paths of sound waves, any electrons' heat and a film's interfaces are left out.", "known_error": "It usually reads low, and it failed its check on changes. For about 35 chalcogenide glasses and films at room temperature, it gave a median of about 0.75 of the measured value, and 0.6 to 1.15 for eight in ten. Most bulk selenides read about 0.7, as did Ge₂Sb₂Te₅, the best-measured film, while one laboratory's films and two Te-rich glasses mostly read high. It followed the changes among bulk Ge–Ga–Se glasses, but among like tellurides it did worse than assuming none. Other temperatures are unchecked, and many such glasses soften or crystallise below 600 K.", "at_300_k_w_per_m_k": 0.143, "along_x_y_and_z_at_300_k_w_per_m_k": [0.16, 0.136, 0.131], "by_temperature_w_per_m_k": {"100 K": 0.131, "150 K": 0.137, "200 K": 0.14, "250 K": 0.142, "300 K": 0.143, "400 K": 0.144, "500 K": 0.144, "600 K": 0.144}}, "run_times": ["r²SCAN+rVV10 relaxation, perturbation theory and Allen–Feldman sums in our DFT code (100 atoms): 742 s on 16 vCPUs (AMD EPYC)."]}